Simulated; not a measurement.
{"formula": "BaSrCu2", "space_group": "P-3m1", "property": "relaxed structure and formation energy", "method": {"name": "r²SCAN+rVV10", "program": "dft", "known_error": "On layered crystals in our tests, it missed measured formation enthalpies by 0.08 eV per atom and volumes by 1.9% on average. Its competing phases and elements may have used any of our builds. Put on one zero, their energies agreed within 0.13 meV per atom in nine of ten, but about one magnetic run in fifty ended in another state."}, "notes": ["A learned potential took the relaxation's first steps, and DFT finished it. No distortion of lower symmetry was looked for, except any that an order of spins or orbitals brings, so the crystal may be unstable against one.", "The hull is built from a list of measured and predicted phases of these elements, in the same method. Most of those were relaxed by a learned potential and then loosely by DFT, which in a few left the potential's cell as it was.", "In our tests the cohesive energies of 22 transition metals missed by 0.4 eV per atom on average, and a compound carries its elements' errors in proportion.", "The states at the Fermi level are averaged over about 0.1 eV.", "A label such as Cu1 counts that element's sites, in the structure's order.", "The formation energy is relative to bcc Ba, fcc Sr (ferromagnetic in r²SCAN+rVV10, unlike the real metal; the moments lower that metal by about 8 meV per Sr atom) and fcc Cu."], "caution": "Some of these results are doubtful; see the notes after them.", "structure": {"cell": {"a": 4.338, "c": 16.021}, "sites": [["Ba", "2d", "1/3", "2/3", 0.13], ["Sr", "2d", "1/3", "2/3", 0.3842], ["Cu", "2c", 0, 0, 0.2628], ["Cu", "2d", "1/3", "2/3", 0.7369]], "relaxed_in": "r²SCAN+rVV10", "before_relaxation": {"source": "a calculated one from the Open Quantum Materials Database", "space_group": "P-3m1", "cell": {"a": 4.374, "c": 15.596}, "sites": [["Ba", "2d", "1/3", "2/3", 0.1171], ["Sr", "2d", "1/3", "2/3", 0.3801], ["Cu", "2c", 0, 0, 0.2538], ["Cu", "2d", "1/3", "2/3", 0.7462]]}}, "values": {"formation_energy_eV_per_atom": -0.028, "energy_above_hull_meV_per_atom": 8, "cohesive_energy_eV_per_atom": 3.14, "band_gap_eV": 0.0, "states_at_fermi_level_per_eV_per_atom": 0.58, "unenhanced_sommerfeld_coefficient_mJ_per_K2_per_mol_of_atoms": 1.36, "density_g_per_cm3": 4.48, "volume_Å3_per_atom": 32.63, "magnetic_order": "none", "dimensions_of_bonding": 2, "is_polar": false, "nearest_neighbours_Å": {"Cu–Cu": 2.5, "Sr–Cu": 3.17, "Ba–Cu": 3.29}, "neighbours": {"Ba": "6 Cu at 3.29 Å", "Sr": "6 Cu at 3.17 Å", "Cu1": "3 Cu at 2.50 Å, 3 Sr at 3.17 Å and 3 Ba at 3.29 Å", "Cu2": "3 Cu at 2.50 Å, 3 Sr at 3.17 Å and 3 Ba at 3.29 Å"}, "lowest_mixture_of_other_formulas": [{"formula": "SrCu5", "space_group": "P6/mmm", "share_of_atoms": 0.433, "formation_energy_eV_per_atom": -0.036, "structure_is_from": "the Materials Project"}, {"formula": "Ba13Sr2", "space_group": "P-1", "share_of_atoms": 0.288, "formation_energy_eV_per_atom": -0.021, "structure_is_from": "Alexandria"}, {"formula": "SrCu", "space_group": "P6_3/mmc", "share_of_atoms": 0.279, "formation_energy_eV_per_atom": -0.051, "structure_is_from": "the Materials Project"}], "energy_above_that_mixture_meV_per_atom": 8}, "notes_on_the_results": {"notes": ["The strongest bonds, judged by their lengths, form layers, and the shortest contact between those is Sr–Sr at 4.48 Å.", "Another structure of this formula, one from OQMD in space group P6_3mc, lies 2 meV per atom below the crystal, which counts as a tie, and has nearly the same volume.", "No lower state came from starting with parallel spins.", "The Sr–Sr contact of 4.48 Å isn't counted as a bond, but is at most 5% longer than the bonds in Sr metal, so the crystal's bonding may well be three-dimensional after all."]}, "run_times": {"relaxation_and_ground_state": ["The learned potential PET-MAD, first guess at the structure, which DFT may not use (8 atoms): 11 s on 4 vCPUs (Intel Xeon).", "r²SCAN+rVV10 single point, 4 runs (8 atoms): from 9 s (144 k-points, light settings) to 31 s (144 k-points, spin-polarised, light settings) on 4 vCPUs, summing to 82 s.", "r²SCAN+rVV10 relaxation, 2 runs (8 atoms): 8 s (450 k-points, 4 steps) and 10 s (225 k-points, 5 steps) on 16 vCPUs.", "r²SCAN+rVV10 single point with band energies (8 atoms, 225 k-points, bands at 111 k-points): 10 s on 16 vCPUs (AMD EPYC).", "Together these used 14 vCPU-minutes."]}}